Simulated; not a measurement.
{"material": "amorphous Si₉₅H₅ at 2.312 g/cm³", "nominal_atomic_percent": {"H": 5.0, "Si": 95.0}, "how_its_cells_were_made": "Learned potentials (NEPs) cooled 6 melts of about 104 atoms (starting temperature 1900 to 2200 K) at 4.1 to 300 K/ps, at the stated density. Of several coolings of each, the amorphous one of lowest energy was annealed by the learned potential PET-MAD. The amorphous ones were 5 from NEP89 and 1 from the NEP fitted to PBEsol. VASP, in r²SCAN+rVV10 without spin, then relaxed each glass's atoms at 0 K. Springs hindered gas molecules from forming while it was hot. The density is an input. So fast a quench leaves far more dangling bonds than a real film has, and the composition may really crystallise or unmix.", "cell": "Number 1 of 6. One cell's values scatter about the glass's.", "atoms_in_the_cell": {"H": 6, "Si": 100}, "structure": {"method": "A learned potential's quench, last relaxed in r²SCAN+rVV10 by our DFT code.", "cubic_cell_side_angstrom": 12.644, "positions_angstrom": {"H": [[0.9, 5.56, 12.44], [3.65, 2.49, 0.89], [8.63, 5.12, 0.21], [0.28, 6.13, 4.36], [10.34, 6.71, 0.81], [9.21, 6.27, 2.93]], "Si": [[4.53, 1.43, 10.74], [7.32, 10.33, 9.36], [10.82, 3.51, 3.75], [12.17, 8.95, 12.36], [9.85, 2.9, 10.87], [5.82, 11.23, 3.49], [2.68, 5.54, 7.12], [2.62, 7.9, 6.69], [3.81, 10.56, 4.46], [8.36, 1.25, 10.03], [8.09, 6.43, 3.91], [11.4, 11.03, 0.52], [12.59, 7.33, 8.77], [3.39, 12.1, 11.19], [9.03, 11.66, 10.18], [1.25, 12.47, 6.22], [1.84, 0.55, 12.55], [3.62, 3.18, 12.03], [4.8, 10.74, 12.53], [12.55, 3.18, 1.15], [8.35, 5.03, 5.72], [0.03, 11.95, 9.77], [4.16, 6.19, 3.94], [10.86, 10.61, 9.18], [5.29, 12.47, 1.56], [9.46, 8.34, 6.68], [11.71, 12.14, 2.65], [0.15, 10.31, 3.56], [6.11, 9.72, 1.79], [11.64, 7.28, 1.27], [9.3, 6.99, 10.29], [6.03, 9.39, 11.01], [8.79, 2.89, 4.84], [6.35, 5.3, 6.94], [6.68, 1.87, 11.52], [5.17, 0.54, 7.1], [11.33, 8.49, 3.22], [6.95, 1.86, 3.89], [6.51, 11.07, 7.29], [10.77, 5.87, 8.65], [2.75, 5.64, 2.05], [9.23, 9.61, 3.01], [12.41, 1.78, 3.05], [8.58, 11.83, 6.48], [11.32, 3.73, 9.31], [2.32, 10.64, 2.67], [3.85, 6.87, 0.34], [12.3, 0.09, 11.96], [4.17, 2.18, 8.55], [1.33, 1.86, 4.84], [3.3, 1.78, 3.65], [6.84, 1.7, 1.31], [0.5, 5.48, 1.25], [3.19, 9.73, 8.15], [7.66, 12.35, 4.42], [7.56, 7.91, 12.04], [11.17, 2.15, 7.57], [8.74, 4.91, 11.38], [8.17, 8.22, 8.64], [2.95, 7.27, 10.81], [11.93, 7.07, 5.0], [0.38, 0.82, 8.09], [1.86, 2.58, 8.3], [12.58, 10.55, 5.86], [9.08, 1.45, 6.81], [3.13, 9.34, 0.86], [4.12, 8.33, 5.0], [5.02, 2.18, 5.24], [1.73, 9.13, 11.63], [6.02, 3.97, 1.55], [5.97, 7.47, 1.07], [6.18, 5.93, 2.78], [6.14, 7.42, 7.9], [3.4, 11.58, 6.57], [9.2, 11.42, 12.49], [0.88, 3.79, 10.0], [8.05, 8.57, 4.81], [5.1, 4.93, 12.25], [11.59, 3.88, 5.98], [1.25, 3.77, 6.33], [7.18, 1.76, 8.08], [1.98, 10.71, 9.93], [4.6, 8.35, 9.49], [2.97, 0.15, 1.97], [10.34, 6.05, 6.4], [3.81, 3.51, 2.15], [6.01, 3.71, 8.57], [9.01, 0.71, 1.12], [11.17, 8.51, 10.31], [10.96, 1.47, 5.12], [1.77, 5.87, 9.36], [4.45, 4.63, 5.76], [6.11, 8.95, 6.11], [0.37, 8.35, 6.64], [10.45, 10.45, 6.84], [9.44, 12.01, 3.01], [8.23, 9.6, 0.87], [1.4, 2.79, 12.03], [10.85, 1.88, 0.07], [6.64, 4.14, 10.75]]}}, "density": {"method": "It's an input.", "g_per_cm3": 2.31}, "pressure": {"method": "The static pressure at that density, in r²SCAN+rVV10 by our DFT code.", "known_error": "It was within 1.5 GPa of VASP's in 19 films. It depends on the quench, and isn't a prediction of a deposited film's stress.", "gpa": 1.3}, "thermal_conductivity": {"method": "Calculated by the harmonic theory of Allen and Feldman, in r²SCAN+rVV10 without spin, by our plane-wave PAW DFT code. That relaxed the cell's atoms again at its volume, to 0.003 eV/Å, and found its force constants by perturbation theory, at 500 eV and the k-point (¼, ¼, ¼). They were interpolated to 4×4×4 wavevectors. The long-ranged forces of the Born charges are left out in this cell, where the filled and empty levels at that k-point, which may be a defect's, lie within 0.5 eV, and the levels there are smeared by 0.05 eV. A mode's diffusivity sums its couplings to the others by the heat flux, and we gave that sum's delta function a Gaussian's standard deviation of 1.1 meV, which is four spacings of the lower half of the modes. The modes have Bose–Einstein statistics, and the structure is frozen at every temperature. Anharmonicity, the long free paths of sound waves, any electrons' heat and a film's interfaces are left out.", "known_error": "It failed its check, and can read far too low. For 17 films of silicon nitride, silicon and carbon at room temperature, it gave a median 0.7 of the measured value, and 0.4 to 1.0 for eight in ten. It told them apart no better than one constant does. Hydrogenated silicon came out at a third of the measured value, and a bulk diamond-like carbon at under a tenth. Three carbon films read 0.8 to 1.5 at room temperature, and 0.4 to 0.9 at 100 K.", "cautions": ["Some of these results are doubtful; see the notes after them."], "at_300_k_w_per_m_k": 0.72, "along_x_y_and_z_at_300_k_w_per_m_k": [0.729, 0.73, 0.701], "by_temperature_w_per_m_k": {"100 K": 0.439, "150 K": 0.572, "200 K": 0.647, "250 K": 0.692, "300 K": 0.72, "400 K": 0.751, "500 K": 0.766, "600 K": 0.775}, "notes_on_the_results": {"cautions": ["In this cell, halving or doubling the Gaussian changes the value at 100 K by 13%."]}}, "run_times": ["r²SCAN+rVV10 relaxation, perturbation theory and Allen–Feldman sums in our DFT code (106 atoms): 1,971 s on 16 vCPUs (AMD EPYC)."]}